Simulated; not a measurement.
{"formula": "V2O5", "space_group": "Pmmn", "property": "a calculation that gave no result", "of": {"calculation": "the study of a defect", "settings": {"put": "Eu", "on": "V", "light": true}}, "method": {"name": "the study of a defect, for the crystal as relaxed in r²SCAN+rVV10", "program": "VASP 6.6.1"}, "notes": ["The remaining notes are on the crystal's structure and ground state.", "A real form can lie above another if it is made at high pressure or temperature. DFT can also misrank two forms, as r²SCAN puts rutile above anatase, and hcp Co above bcc.", "In our tests on thirteen oxides of pentavalent V, the gap in r²SCAN was from 13% narrower than the measured one to 30% wider, and more often wider."], "caution": "The crystal's structure or ground state is in some doubt; see the notes after the results.", "structure": {"origin_choice": 2, "cell": {"a": 3.535, "b": 11.564, "c": 4.222}, "sites": [["V", "4e", 0.25, 0.1018, 0.1118], ["O", "2a", 0.25, 0.25, 1.0064], ["O", "4e", 0.25, 0.1032, 0.4852], ["O", "4e", 0.25, 0.5687, 0.9962]], "relaxed_in": "r²SCAN+rVV10", "starting_structure": "a calculated one from the Materials Project"}, "ground_state": {"method": "r²SCAN+rVV10", "program": "our DFT code", "energy_above_hull_meV_per_atom": 13, "magnetic_order": "none"}, "notes_on_the_results": {"notes": ["It was stopped before it finished.", "The remaining notes are on the crystal's structure and ground state.", "The crystal's relaxation moved far from the starting structure.", "The crystal lies 13 meV per atom above another structure of this formula, one from our own calculations in space group P4/n."]}, "run_times": {"this_calculation": ["Our DFT code, r²SCAN single point, 2 runs (14 atoms): 8 s (48 k-points) and 14 s (224 k-points) on 4 vCPUs (AMD EPYC).", "Our DFT code, r²SCAN single point with band energies (14 atoms, 48 k-points, bands at 97 k-points): 6 s on 16 vCPUs (AMD EPYC).", "Our DFT code, r²SCAN single point with band energies, 3 runs (14 atoms): from 8 s (48 k-points, bands at 8 k-points) to 13 s (120 k-points, bands at 4 k-points) on 4 vCPUs (AMD EPYC), summing to 31 s.", "Our DFT code, HSE06 single point with band energies (14 atoms, 64 k-points, bands at 3 k-points): 50 s on 16 vCPUs (AMD EPYC).", "Our DFT code, r²SCAN DFPT Γ-point phonons, permittivity and Born charges with their ground state (14 atoms, 100 k-points, further k-points of its own for the field's response): 26 s on 16 vCPUs (AMD EPYC).", "pydefect, finite-size charge corrections, 56 runs: 2 to 6 s each on 4 vCPUs, summing to 2.8 min."]}}